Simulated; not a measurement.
{"formula": "C18H22CuN4O8", "space_group": "P-1", "property": "electric field gradients and quadrupole couplings", "method": {"name": "r²SCAN+rVV10", "program": "dft", "known_error": "In our tests on 74 crystals, none a known magnet or with a U, 83 quadrupole couplings lay typically 10% from the measured ones, but small ones can be far off, and in four salts with nearly degenerate d orbitals Fe's Mössbauer splittings were mostly 1.6 to 3 times too large."}, "notes": ["The gradients are for atoms at rest. Vzz is the tensor's principal value of largest size. A coupling is the size of eQVzz/h, for the isotope's tabulated quadrupole moment Q (Stone, IAEA, INDC(NDS)-0833, 2021). A site's number counts its element's sites in the structure's order.", "The gradients are those of the magnetic state, whose order, uneven filling of the orbitals or slight distortion can give a site a gradient or an asymmetry that the structure's symmetry forbids. Where it makes a site's atoms differ, the largest is given. An NQR line leaves out the hyperfine field of that order, which would split it.", "Our tests had no ²H, and no ¹⁴N in a molecule. Where water or a CH₃, NH₃ or NH₄ group turns, a measured coupling is an average, and can be far smaller.", "The remaining notes are on the crystal's structure and ground state.", "r²SCAN binds monovalent Cu in oxides too weakly against divalent Cu and the metal, by about 0.1 eV for each Cu atom in our test against measurement. So it makes Cu₂O unstable against CuO and Cu, though the real one is stable.", "Without a U, the gap in r²SCAN+rVV10 of a compound with moments on an open d shell can be several times too narrow.", "r²SCAN+rVV10 can choose the wrong magnetic order, or give one to a crystal that really has none."], "caution": "Some of these results are doubtful; see the notes after them.", "structure": {"cell": {"a": 5.208, "b": 7.969, "c": 12.094, "alpha": 104.89, "beta": 93.92, "gamma": 108.74}, "sites": [["N", "2i", 0.0527, 0.8406, 0.0901], ["N", "2i", 0.4822, 0.7216, 0.5685], ["H", "2i", 0.1166, 0.1414, 0.3411], ["H", "2i", 0.1989, 0.1147, 0.7898], ["H", "2i", 0.2052, 0.5039, 0.2384], ["H", "2i", 0.2182, 0.3859, 0.3842], ["H", "2i", 0.2253, 0.8724, 0.5493], ["H", "2i", 0.3145, 0.6032, 0.5637], ["H", "2i", 0.352, 0.895, 0.6957], ["H", "2i", 0.3497, 0.2691, 0.2659], ["H", "2i", 0.4146, 0.5561, 0.0655], ["H", "2i", 0.4268, -0.0098, 0.3886], ["H", "2i", 0.4561, 0.2838, 0.5132], ["Cu", "1a", 0, 0, 0], ["C", "2i", 0.0104, 0.3082, 0.7613], ["C", "2i", 0.0618, 0.1883, 0.8181], ["C", "2i", 0.1413, 0.3352, 0.6566], ["C", "2i", 0.1644, 0.5992, 0.1966], ["C", "2i", 0.2219, 0.7514, 0.0493], ["C", "2i", 0.2818, 0.6291, 0.1006], ["C", "2i", 0.2853, 0.2695, 0.3499], ["C", "2i", 0.3303, 0.7921, 0.9432], ["C", "2i", 0.402, 0.8861, 0.6087], ["O", "2i", 0.0736, 0.4376, 0.6059], ["O", "2i", 0.2286, 0.8947, 0.9014], ["O", "2i", 0.3045, 0.2506, 0.6278], ["O", "2i", 0.5039, 0.729, 0.9038]], "relaxed_in": "r²SCAN+rVV10", "starting_structure": "a measured one from the Crystallography Open Database"}, "values": {"sites": {"N1": {"Vzz_1e21_V_per_m2": -5.75, "asymmetry": 0.12, "isotope": "14N", "quadrupole_coupling_size_MHz": 2.84, "highest_NQR_line_MHz": 2.21}, "N2": {"Vzz_1e21_V_per_m2": -3.09, "asymmetry": 0.97, "isotope": "14N", "quadrupole_coupling_size_MHz": 1.53, "highest_NQR_line_MHz": 1.51}, "H1": {"Vzz_1e21_V_per_m2": 2.82, "asymmetry": 0.08, "isotope": "2H", "quadrupole_coupling_size_MHz": 0.195, "highest_NQR_line_MHz": 0.15}, "H2": {"Vzz_1e21_V_per_m2": 2.82, "asymmetry": 0.02, "isotope": "2H", "quadrupole_coupling_size_MHz": 0.195, "highest_NQR_line_MHz": 0.148}, "H3": {"Vzz_1e21_V_per_m2": 2.9, "asymmetry": 0.02, "isotope": "2H", "quadrupole_coupling_size_MHz": 0.2, "highest_NQR_line_MHz": 0.151}, "H4": {"Vzz_1e21_V_per_m2": 2.67, "asymmetry": 0.08, "isotope": "2H", "quadrupole_coupling_size_MHz": 0.185, "highest_NQR_line_MHz": 0.142}, "H5": {"Vzz_1e21_V_per_m2": 2.8, "asymmetry": 0.05, "isotope": "2H", "quadrupole_coupling_size_MHz": 0.194, "highest_NQR_line_MHz": 0.148}, "H6": {"Vzz_1e21_V_per_m2": 2.27, "asymmetry": 0.06, "isotope": "2H", "quadrupole_coupling_size_MHz": 0.157, "highest_NQR_line_MHz": 0.12}, "H7": {"Vzz_1e21_V_per_m2": 2.66, "asymmetry": 0.08, "isotope": "2H", "quadrupole_coupling_size_MHz": 0.184, "highest_NQR_line_MHz": 0.141}, "H8": {"Vzz_1e21_V_per_m2": 2.55, "asymmetry": 0.08, "isotope": "2H", "quadrupole_coupling_size_MHz": 0.176, "highest_NQR_line_MHz": 0.135}, "H9": {"Vzz_1e21_V_per_m2": 2.88, "asymmetry": 0.02, "isotope": "2H", "quadrupole_coupling_size_MHz": 0.199, "highest_NQR_line_MHz": 0.151}, "H10": {"Vzz_1e21_V_per_m2": 2.8, "asymmetry": 0.06, "isotope": "2H", "quadrupole_coupling_size_MHz": 0.194, "highest_NQR_line_MHz": 0.148}, "H11": {"Vzz_1e21_V_per_m2": 1.96, "asymmetry": 0.06, "isotope": "2H", "quadrupole_coupling_size_MHz": 0.135, "highest_NQR_line_MHz": 0.104}, "Cu": {"Vzz_1e21_V_per_m2": -6.23, "asymmetry": 0.85, "Vzz_axis": "at 90° to its shortest bond (to N)", "isotope": "63Cu", "quadrupole_coupling_size_MHz": 33.2, "highest_NQR_line_MHz": 18.5}, "C1": {"Vzz_1e21_V_per_m2": 2.9, "asymmetry": 0.18}, "C2": {"Vzz_1e21_V_per_m2": 3.28, "asymmetry": 0.85}, "C3": {"Vzz_1e21_V_per_m2": 3.51, "asymmetry": 0.09}, "C4": {"Vzz_1e21_V_per_m2": 4.4, "asymmetry": 0.09}, "C5": {"Vzz_1e21_V_per_m2": 2.61, "asymmetry": 0.95}, "C6": {"Vzz_1e21_V_per_m2": 3.28, "asymmetry": 0.12}, "C7": {"Vzz_1e21_V_per_m2": 3.72, "asymmetry": 0.16}, "C8": {"Vzz_1e21_V_per_m2": 3.4, "asymmetry": 0.39}, "C9": {"Vzz_1e21_V_per_m2": 3.55, "asymmetry": 0.03}, "O1": {"Vzz_1e21_V_per_m2": -13.2, "asymmetry": 0.47, "isotope": "17O", "quadrupole_coupling_size_MHz": 8.18, "highest_NQR_line_MHz": 2.36}, "O2": {"Vzz_1e21_V_per_m2": 10.1, "asymmetry": 0.74, "isotope": "17O", "quadrupole_coupling_size_MHz": 6.24, "highest_NQR_line_MHz": 1.72}, "O3": {"Vzz_1e21_V_per_m2": -12.6, "asymmetry": 0.51, "isotope": "17O", "quadrupole_coupling_size_MHz": 7.78, "highest_NQR_line_MHz": 2.23}, "O4": {"Vzz_1e21_V_per_m2": -14.1, "asymmetry": 0.22, "isotope": "17O", "quadrupole_coupling_size_MHz": 8.73, "highest_NQR_line_MHz": 2.59}}}, "ground_state": {"method": "r²SCAN+rVV10", "program": "dft", "energy_above_hull_meV_per_atom": 170, "magnetic_order": "ferromagnetic", "kind_of_order_is_decided_in_this_method": false}, "notes_on_the_results": {"notes": ["By Löwdin's projections, Cu's d orbitals hold 9.30 electrons, and dxy + dx²−y² − (dxz + dyz)/2 − dz² is −0.55, with z along the axis of Vzz. These counts move charge from anions to cations, so they compare only between sites with like neighbours, and to about 0.03 electron. A positive imbalance makes Vzz more positive, but uneven p orbitals, which aren't counted, often outweigh it.", "Where the asymmetry is near 1, Vzz's sign and axis say little.", "The remaining notes are on the crystal's structure and ground state.", "Its volume ends 7% smaller than in the measured structure from which it began. The calculation leaves out thermal and zero-point expansion.", "The magnetic order is undecided, since the lowest states are too close to rank with confidence.", "The gap depends on the order: in r²SCAN+rVV10 and on the same k-points, another state, with opposed spins and no net moment, has a gap that is 0.08 eV wider."]}, "run_times": {"this_property": ["r²SCAN+rVV10 single point with electric field gradients (53 atoms, 120 k-points, spin-polarised): 83 s on 16 vCPUs (AMD EPYC).", "r²SCAN+rVV10 single point (53 atoms, 120 k-points, spin-polarised): 1.7 min on 16 vCPUs (AMD EPYC).", "Together these used 49 vCPU-minutes."]}}